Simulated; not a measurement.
{"formula": "MgPt2Ag", "space_group": "P4/mmm", "property": "orbital make-up of the electronic states", "method": {"name": "r²SCAN, with Löwdin's projections of the states", "program": "our DFT code", "known_error": "In our tests on 61 crystals, our DFT code and VASP agreed within 0.05 eV on a centre and 1 point on a share nine times in ten, but another choice of orbitals often changes a share by 10 to 60% of itself, and typically moves a centre by 0.1 eV, or by 0.3 for an early metal's d and 0.7 for a metal's p."}, "notes": ["Our DFT code projects the states on free atoms' orbitals, made orthogonal by Löwdin's method, and our own script averages over energy, so counts and shares are approximate.", "A shell's centre is the mean energy of the middle 80% of its filled states, over all its element's atoms, and its marks are the means around their 10% and 90% points. Its count includes its share of the bonds, so a formally empty shell has one too.", "Energies are from the Fermi level, and states are counted down to −12 eV. A shell may have gaps between its marks, so its centre is a mean and needn't be a level. Weight in a distant band can pull a mark far out, and the centre too.", "Densities of states are of both spins, and are converged to about 5%, except beside narrow peaks and in dips. Those at the Fermi level are averaged over about 0.1 eV, so beside a steep edge they take in its tail.", "These states are calculated without spin–orbit coupling, which would split Pt 5d."], "caution": "Some of these results are doubtful; see the notes after them.", "values": {"filled_shells": {"Pt 5d": {"electrons_per_atom": 9.3, "centre_eV": -2.64, "lower_mark_eV": -5.1, "upper_mark_eV": -0.8}, "Ag 4d": {"electrons_per_atom": 9.8, "centre_eV": -4.7, "lower_mark_eV": -5.8, "upper_mark_eV": -2.3}}, "states_at_the_fermi_level_per_eV_per_atom": 0.38, "mean_states_per_eV_per_atom_in_ranges_from_the_fermi_level": {"−1.5 to 0 eV": 0.97, "−0.3 to 0 eV": 0.46, "0 to 0.3 eV": 0.31, "0 to 1.5 eV": 0.23}, "shares_at_the_fermi_level_percent": {"Pt 5d": 47, "Ag 4d": 4, "the rest": 48}, "states_at_the_fermi_level_per_eV_per_atom_of_its_element": {"Pt 5d": 0.36, "Ag 4d": 0.064}}, "structure": {"cell": {"a": 4, "c": 3.944}, "sites": [["Mg", "1a", 0, 0, 0], ["Pt", "2e", 0, 0.5, 0.5], ["Ag", "1c", 0.5, 0.5, 0]], "relaxed_in": "r²SCAN", "starting_structure": "a calculated one from the Alexandria database"}, "ground_state": {"method": "r²SCAN", "program": "our DFT code", "energy_above_hull_meV_per_atom": 54, "magnetic_order": "none"}, "notes_on_the_results": {"notes": ["Within 1.5 eV of the Fermi level the density of states, per eV and atom and averaged over about 0.1 eV, is highest (1.52) at the lower end of that range. Within 1.5 eV of the Fermi level it is lowest (0.19) at +1.20 eV.", "The rest of the states lies in shells that aren't named, such as most elements' outer s, or in no orbital, as between the atoms. At the Fermi level it is so large that the named shells are a poor description. Most metals' empty p shells aren't projected on, so their neighbours' counts and shares take in part of that weight."]}, "run_times": {"this_property": ["Our DFT code, r²SCAN single point with density of states (4 atoms, 9×9×9 k-mesh, 17×17×17 k-mesh for the density of states): 17 s on 4 vCPUs (AMD EPYC)."]}}